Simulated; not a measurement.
{"formula": "CuAlCOCl4", "space_group": "P-1", "property": "large polarons", "method": {"name": "r²SCAN+rVV10, by Fröhlich's model and Feynman's solution of it, from the band masses, the Born charges and the vibrations at Γ, with the response to a field in r²SCAN", "program": "dft", "known_error": "In our tests on six simple semiconductors and halides, the electrons' coupling lay within 20% of the value that follows from measurements in five (listed by Devreese, arXiv:cond-mat/0004497) and was half of it in CuCl (whose measured phonon we took from memory), and holes, edges of d or f bands and compounds of Pb, Bi or Po weren't tested."}, "notes": ["Masses are in electron masses, at the polar phonons' energy from each band edge, and α is the Fröhlich coupling. The model leaves out short-range forces, which can trap a carrier whatever its α.", "Here k is in the reciprocal vectors of the cell that is given.", "The remaining notes are on the crystal's structure and ground state.", "r²SCAN binds monovalent Cu in halides too weakly against divalent Cu and the metal, by 0.3 to 0.5 eV for each Cu atom in our tests against measurement. So it makes the real CuCl, CuBr and CuI unstable, and halides with less Cu too stable.", "r²SCAN+rVV10 puts Cu's and Ag's filled d levels too high, so such a compound's gap is typically 1 to 2 eV too narrow, and can close."], "caution": "Some of these results are doubtful; see the notes after them.", "structure": {"cell": {"a": 6.889, "b": 6.664, "c": 8.443, "alpha": 69.93, "beta": 84.7, "gamma": 86.1}, "sites": [["Cu", "2i", 0.2421, 0.0266, 0.2256], ["Al", "2i", 0.2497, 0.214, 0.7612], ["C", "2i", 0.2639, 0.294, 0.2265], ["O", "2i", 0.2859, 0.4562, 0.2359], ["Cl", "2i", 0.0195, 0.1814, 0.6139], ["Cl", "2i", 0.211, 0.4964, 0.8212], ["Cl", "2i", 0.2569, 0.9266, 0.9846], ["Cl", "2i", 0.4824, 0.7912, 0.3926]], "relaxed_in": "r²SCAN+rVV10", "starting_structure": "a calculated one from the Materials Cloud three-dimensional crystals database, as copied in the data set Massive Atomic Diversity"}, "values": {"electron_frohlich_coupling": 8.89, "electron_polaron_binding_meV": null, "electron_polaron_mass_m_e": null, "hole_frohlich_coupling": 13.6, "hole_polaron_binding_meV": null, "hole_polaron_mass_m_e": null, "mean_longitudinal_polar_phonon_meV": 26}, "ground_state": {"method": "r²SCAN+rVV10", "program": "dft", "energy_above_hull_meV_per_atom": 134, "magnetic_order": "none"}, "notes_on_the_results": {"notes": ["ε∞ is 2.71 and ε₀ is 4.18, and 1/ε∞ − 1/ε₀, as a mean over directions, is 0.125. The longitudinal polar modes that screen most lie between 9 and 68 meV. One mean stands for them only roughly.", "Electrons, at a point near k = (0.17, 0.14, −0.24): the conductivity mass is 7.6, and α uses ⟨√m⟩² = 8.3. Summed over the polar modes, α is 8.89, and with a mean phonon of 26 meV the length √(ħ/2mω) is 4.2 Å. The polaron is bound by 292 meV, and its mass is 720. The polaron's binding and mass count as no value, since so strongly coupled a carrier may well trap itself and hop, which a large polaron's model doesn't describe.", "Holes, at the zone-boundary point k = (0.5, 0, 0): the conductivity mass is 13, and α uses ⟨√m⟩² = 17. Summed over the polar modes, α is 13.56, and with a mean phonon of 25 meV the length √(ħ/2mω) is 2.9 Å. The polaron is bound by 568 meV, and its mass is 15000. With the band's anisotropy, the coupling is taken to add to the polaron's mass as α = 16.16 would in a round band. By direction and band, the masses run from about 6.6 to 48 or more, so one mass stands for them only roughly. The polaron's binding and mass count as no value, since so strongly coupled a carrier may well trap itself and hop, which a large polaron's model doesn't describe.", "The remaining notes are on the crystal's structure and ground state.", "The crystal's relaxation moved far from the starting structure."]}, "run_times": {"this_property": ["r²SCAN+rVV10 finite-difference Γ-point phonons with their ground state (16 atoms, 32 k-points): 4.1 min on 16 vCPUs (Intel Xeon).", "r²SCAN DFPT permittivity and Born charges with their ground state (16 atoms, 32 k-points, further k-points of its own for the field's response): 18 s on 16 vCPUs (AMD EPYC).", "r²SCAN+rVV10 single point with band energies, 2 runs (16 atoms, 32 k-points): 15 s (bands at 189 k-points) and 30 s (bands at 393 k-points) on 16 vCPUs.", "r²SCAN+rVV10 single point with band energies (16 atoms, 32 k-points, bands at 1 k-point): 16 s on 4 vCPUs (Intel Xeon).", "Together these used 83 vCPU-minutes."]}}